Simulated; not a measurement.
{"fragment": "Ru(C2H5)", "formula": "RuC2H5", "face": "Ru(10-11)", "about": "Part of a network of reactions for the thermal atomic layer deposition of Ru on itself. The slab was cut from the crystal at rev-vdW-DF2's lattice (a = 2.711, c = 4.276 Å), and is 6.5 Å thick, with its lowest 50% of atoms held. In rev-vdW-DF2 its surface energy is 10% above that of the lowest face that was tried, (0001). In rev-vdW-DF2's tests of this slab with Cl, CO and an adatom, a finer k-mesh than the energies' moved an energy of adsorption by up to 0.02 eV (1.0%), a wider cell (where the site was the same) by 0.008 eV (0.4%), and more held layers by 0.09 eV (4.8%), where the percentages are of those energies' mean size.", "method": "Plane-wave PAW DFT. rev-vdW-DF2 made the structures and vibrations, from starts that learned potentials proposed, and r²SCAN+rVV10, optB88-vdW and RPBE are single points on those structures. optB88-vdW is close kin to rev-vdW-DF2, so their agreement shows little, and RPBE has no dispersion, so it binds large fragments too weakly. A star marks what is adsorbed. Each fragment is alone in its cell on a clean face, where a film that grows is crowded and rough. Energies are electronic, with no zero-point energy unless they say so. The slab is Ru56, with its lowest 28 atoms held, in a cell of 0.93 nm² by 25 Å, with a dipole correction. Its k-mesh is 2×2 shifted for structures and 3×3 for energies, which are extrapolated from a Gaussian smearing of 0.2 eV. Each energy had a search for lower electronic states. rev-vdW-DF2's also tested for a magnet, and the other methods have spin only where it found one. Free molecules and solids were relaxed in rev-vdW-DF2 too, in cells and meshes of their own, and each method has one cutoff for them and the slab. Atoms count as bonded within 1.22 times the sum of their covalent radii plus 0.1 Å, and hollows of different stacking aren't told apart. Wavenumbers are with the slab held still, so by the reduced mass the stretch of a bond to one of its atoms is too low, by up to about half where that atom is much the lighter.", "search": "The learned potential PET-MAD relaxed 112 starts, which were made by docking it at random sites. It then tried 64 changes to the lowest. Another learned potential relaxed 144 more starts. DFT relaxed 5 of the proposed structures.", "known_errors": ["Against 9 binding energies of H, O and small molecules on Ru, Rh and Ir, derived from measurements, the mean absolute error was 0.33 eV (29% of the mean size) in rev-vdW-DF2, 0.49 (43%) in r²SCAN+rVV10, 0.33 (29%) in optB88-vdW and 0.29 (25%) in RPBE. In rev-vdW-DF2, all of them were too strong. RPBE's error is mostly that of NH₃ and two alkanes, which it binds too weakly or not at all. In rev-vdW-DF2, 7 differences between them of over 0.2 eV (0.61 on average) were 25% off, and 100% had the right sign. So rev-vdW-DF2 missed our pass mark (0.2 eV and 25%, with differences under 50% off and 85% right in sign). Trends between faces are barely tested. No measured case had a halogen, a precursor or a large ligand, or was on Mo or a compound.", "In all 26 whole reactions that were checked against tabulated enthalpies (of metal halides, carbonyls and RuO₄), all four methods put the way from the gaseous precursor to the film too far uphill, by a mean 1.6 to 1.9 eV a molecule (47% to 57% of the mean size). Their spread doesn't show this error, and how it's shared among the steps is unknown.", "A random 75 early fragments were searched again, about three times as hard and from another seed. In rev-vdW-DF2 that found a state over 0.1 eV lower (3% of a mean formation energy) in 6 of them, by at most 0.8 eV. The larger ones among them had had about 50 to 65 starts on PET-MAD, where later ones have 112."], "first_starts_that_became_something_else_on_PET-MAD": {"Ru* + C2H5*": 2}, "formation_energy_eV": {"reaction": "Ru(solid) + 2 CH4(g) → Ru(C2H5)* + 1.5 H2(g)", "rev-vdW-DF2": 1.28, "r²SCAN+rVV10": 1.3, "optB88-vdW": 1.2, "RPBE": 1.67, "range": "0.47 eV, 34% of their mean size (0.10 eV without RPBE)", "signs": "agree"}, "in_rev-vdW-DF2": {"bonded": "Ru to 4 Ru", "bonds_to_the_slab_Å": {"Ru1–Ru(s)": [2.44, 2.45, 2.52, 2.53]}, "own_bonds_Å": {"Ru1–C2": 2.04, "C2–H3": 1.1, "C2–H4": 1.11, "C2–C5": 1.52, "C5–H6": 1.1, "C5–H7": 1.1, "C5–H8": 1.1}, "bader_charge_e": 0.02, "bader_charges_e": {"Ru1": 0.16, "C2": -0.22, "H3": 0.02, "H4": 0.02, "C5": 0.03, "H6": 0.0, "H7": 0.01, "H8": 0.01}, "work_function_eV": {"clean": 5.2, "with_it": 4.69}, "d_band_centre_of_the_bonded_atoms_when_clean_eV": -1.38, "largest_move_of_a_slab_atom_Å": 0.13, "wavenumbers_cm-1": "6i 48 66 106 138 171 199 215 493 537 840 876 975 1106 1181 1352 1367 1433 1436 2900 2914 2957 2981 3014", "structure_Å": "Ru1 0.00 0.00 1.48; C2 0.08 -0.02 3.52; H3 -0.96 0.11 3.85; H4 0.41 -1.05 3.77; C5 1.03 1.06 4.05; H6 2.06 0.91 3.69; H7 0.70 2.07 3.76; H8 1.06 1.02 5.15; Ru(s) 1.23 1.37 -0.25; Ru(s) 1.23 -1.37 -0.24; Ru(s) -1.40 1.45 0.08; Ru(s) -1.40 -1.44 0.09"}, "run_times": ["a search for a fragment's poses with the learned potential PET-MAD (64 atoms): 526 s on 16 vCPUs (Intel Xeon).", "relaxations with a learned potential, and not DFT (64 atoms): 21 s on one shared H100.", "rev-vdW-DF2 relaxation of a slab, 6 runs (56 to 64 atoms): 27 to 744 s each on 16 vCPUs (AMD EPYC, Intel Xeon).", "rev-vdW-DF2 single point on a slab, with a search for lower electronic states, 3 runs (56 to 64 atoms): 19 to 386 s each on 16 vCPUs (AMD EPYC).", "r²SCAN+rVV10 single point on a slab, with a search for lower electronic states, 2 runs (56 to 64 atoms): 107 to 139 s each on 16 vCPUs (AMD EPYC).", "optB88-vdW single point on a slab, with a search for lower electronic states, 2 runs (56 to 64 atoms): 60 to 68 s each on 16 vCPUs (AMD EPYC, Intel Xeon).", "RPBE single point on a slab, with a search for lower electronic states, 2 runs (56 to 64 atoms): 29 to 97 s each on 16 vCPUs (AMD EPYC, Intel Xeon).", "rev-vdW-DF2 force constants of an adsorbate by finite differences in the DFT code, 2 runs (64 atoms): 742 to 746 s each on 16 vCPUs (AMD EPYC, Intel Xeon)."]}